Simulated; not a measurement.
{"formula": "Y6P2NS3", "space_group": "C2/m", "property": "plasma frequency and Fermi velocity", "method": {"name": "r²SCAN", "program": "The DFT code and BoltzTraP2 26.3.1", "known_error": "In our tests on 28 metals, its plasma frequencies missed the measured ones by 13% in the median and were mostly too high, most of all in the magnets Fe and FeSn, at 1.7 and 2.6 times the measured."}, "notes": ["BoltzTraP2 interpolated the bands from 5538 irreducible k-points. The sums over the Fermi surface are at 300 K, without spin–orbit coupling. The plasma frequency is Drude's, unscreened. All electrons are taken to have one mean free path λ, which isn't calculated. Correlations that make electrons heavier are left out."], "values": {"plasma_frequency_eV": 3.43, "rms_fermi_velocity_1e5_m_per_s": 5.5, "resistivity_times_mean_free_path_1e-16_ohm_m2": 24.4, "lowest_plasma_frequency_eV": 3.24, "highest_plasma_frequency_eV": 3.65, "resistivity_times_mean_free_path_along_best_axis_1e-16_ohm_m2": 21.7, "resistivity_times_mean_free_path_along_worst_axis_1e-16_ohm_m2": 27.5}, "structure": {"cell": {"a": 16.998, "b": 3.852, "c": 7.83, "beta": 103.95}, "sites": [["Y", "4i", 0.1497, 0, 0.0774], ["Y", "4i", 0.1666, 0, 0.579], ["Y", "4i", 0.4994, 0, 0.783], ["P", "4i", 0.3348, 0, 0.6698], ["N", "2a", 0, 0, 0], ["S", "2c", 0, 0, 0.5], ["S", "4i", 0.332, 0, 0.1646]], "relaxed_in": "r²SCAN", "starting_structure": "a calculated one from the Alexandria database"}, "ground_state": {"method": "r²SCAN", "program": "dft", "energy_above_hull_meV_per_atom": 55, "magnetic_order": "none"}, "notes_on_the_results": {"notes": ["The plasma frequency is 3.65 eV along b, 3.40 at 29° from [101] and 3.24 at 12° from [10−1], with a root mean square of 3.43. On their own k-mesh, these sums have 0.31 states per eV and atom at the Fermi level.", "The resistivity times λ is 21.7 × 10⁻¹⁶ Ω m² along b, 24.9 at 23° from [101] and 27.5 at 19° from [10−1], with a harmonic mean of 24.4."]}, "run_times": {"this_property": ["r²SCAN single point with band energies, 11 runs (12 atoms, 200 k-points): from 10 s (bands at 86 k-points) to 51 s (bands at 1,846 k-points) on 16 vCPUs (AMD EPYC), summing to 4.8 min.", "BoltzTraP2, band interpolation and Boltzmann transport, 4 runs (12 atoms, 4 bands): from 4 s (86 irreducible k-points) to 14 s (1,897 irreducible k-points) on 4 vCPUs (AMD EPYC), summing to 27 s.", "BoltzTraP2, band interpolation and Boltzmann transport (12 atoms, 4 bands, 5,538 irreducible k-points): 98 s on 32 vCPUs (AMD EPYC).", "Together these used 2.2 vCPU-hours."]}}